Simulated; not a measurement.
{"formula": "K2Mg(H2P2O7)2·2H2O", "space_group": "P-1", "property": "dielectric response", "method": {"name": "r²SCAN perturbation theory, at 0 K", "program": "dft"}, "notes": ["Any group that turns in the real crystal, and would add to the static permittivity, is held here in one orientation.", "The indices and the reflectance, at normal incidence, hold well below the gap and above the vibrations, and the polarisability is by Clausius and Mossotti's relation. A single permittivity is a mean over directions, and the single index and the reflectance follow from the mean electronic permittivity. The principal indices are listed lowest first, and the birefringence is their spread.", "Tensors have x along a and y in the plane of a and b, and a Born tensor is that of the atom at its site's listed position, with a row for each direction of the field. An element's sites are numbered in the structure's order.", "The listed frequencies are harmonic, at Γ and transverse, with each degenerate set given once. Stability away from Γ wasn't calculated.", "The remaining notes are on the crystal's structure and ground state.", "The gap in r²SCAN is typically 20 to 30% too narrow, by our tests."], "caution": "Some of these results are doubtful; see the notes after them.", "values": {"static_permittivity": 5.5, "electronic_permittivity": 2.24, "ionic_permittivity": 3.26, "refractive_index": 1.5, "principal_refractive_indices": [1.475, 1.494, 1.518], "birefringence": 0.043, "reflectance_below_the_gap": 0.039, "electronic_polarisability_Å3_per_formula_unit": 24.9, "static_permittivity_tensor": [[6.27, 0.42, -0.18], [0.42, 4.88, -0.13], [-0.18, -0.13, 5.34]], "electronic_permittivity_tensor": [[2.28, 0.02, 0.04], [0.02, 2.19, -0.01], [0.04, -0.01, 2.24]], "born_charges_e": [{"site": "K", "mean": 1.22, "tensor": [[1.22, -0.07, 0.03], [-0.08, 1.24, 0.05], [0.04, 0.03, 1.2]]}, {"site": "Mg", "mean": 2.13, "tensor": [[1.85, 0.11, 0.08], [0.08, 2.41, 0.26], [0.13, 0.2, 2.11]]}, {"site": "H1", "mean": 0.59, "tensor": [[0.55, 0.31, 0.11], [0.37, 0.87, 0.16], [0.11, 0.14, 0.35]]}, {"site": "H2", "mean": 0.63, "tensor": [[0.31, -0.02, 0.01], [-0.04, 0.39, 0.15], [-0.1, 0.26, 1.18]]}, {"site": "H3", "mean": 0.81, "tensor": [[0.41, -0.07, 0.32], [-0.21, 0.4, -0.63], [0.43, -0.22, 1.63]]}, {"site": "H4", "mean": 0.89, "tensor": [[1.89, 0.71, 0.11], [0.39, 0.48, 0.02], [0.01, -0.02, 0.31]]}, {"site": "P1", "mean": 3.22, "tensor": [[3.65, -0.22, 0.09], [0.09, 2.94, 0.09], [0.29, -0.36, 3.07]]}, {"site": "P2", "mean": 3.27, "tensor": [[3.58, -0.13, -0.12], [-0.12, 3.29, -0.26], [-0.22, -0.21, 2.93]]}, {"site": "O1", "mean": -1.12, "tensor": [[-0.85, -0.16, -0.09], [-0.15, -1.19, -0.11], [-0.05, -0.16, -1.31]]}, {"site": "O2", "mean": -1.65, "tensor": [[-2.89, 0.51, -0.02], [0.44, -0.97, -0.04], [-0.05, 0, -1.08]]}, {"site": "O3", "mean": -1.43, "tensor": [[-1.29, -0.12, -0.19], [-0.23, -1.61, -0.48], [-0.24, -0.32, -1.41]]}, {"site": "O4", "mean": -1.42, "tensor": [[-1.22, -0.05, -0.06], [0.02, -1.67, -0.44], [-0.04, -0.43, -1.37]]}, {"site": "O5", "mean": -1.59, "tensor": [[-1.18, -0.01, -0.18], [-0.06, -1.99, 0.56], [-0.16, 0.41, -1.61]]}, {"site": "O6", "mean": -1.59, "tensor": [[-1.97, -0.09, -0.58], [-0.07, -1.0, 0.05], [-0.4, 0.15, -1.81]]}, {"site": "O7", "mean": -1.42, "tensor": [[-1.09, -0.25, -0.03], [-0.16, -1.48, 0.66], [-0.11, 0.6, -1.69]]}, {"site": "O8", "mean": -1.47, "tensor": [[-2.04, -0.4, 0.56], [-0.22, -0.89, 0.08], [0.42, 0.05, -1.47]]}], "infrared_active_frequencies_cm-1": [67, 75, 94, 112, 135, 152, 170, 179, 203, 214, 232, 262, 281, 325, 334, 364, 369, 402, 434, 468, 474, 510, 533, 571, 580, 667, 730, 789, 808, 900, 912, 954, 979, 982, 1086, 1099, 1183, 1197, 1311, 1362, 1685, 2596, 2627, 3414, 3445], "permittivity_that_each_adds": [0.53, 0.25, 0.21, 0.26, 0.2, 0.04, 0.04, 0.03, 0.05, 0.04, 0.19, 0.01, 0.01, 0.11, 0.14, 0.01, 0.13, 0.01, 0.03, 0.07, 0.12, 0.04, 0.06, 0.05, 0.01, 0.03, 0.02, 0.04, 0.01, 0.02, 0.12, 0.03, 0.04, 0.01, 0.08, 0.01, 0.04, 0.05, 0.01, 0.01, 0.0, 0.05, 0.06, 0.01, 0.01], "other_optical_frequencies_cm-1": [53, 64, 74, 91, 104, 122, 127, 141, 152, 172, 194, 209, 244, 256, 303, 314, 346, 376, 409, 453, 474, 510, 532, 550, 583, 668, 725, 788, 806, 897, 923, 961, 980, 995, 1069, 1118, 1175, 1223, 1305, 1364, 1687, 2539, 2641, 3412, 3444], "highest_polar_longitudinal_frequency_cm-1": 3477}, "structure": {"cell": {"a": 6.829, "b": 7.374, "c": 7.58, "alpha": 80.6, "beta": 72.13, "gamma": 82.76}, "sites": [["K", "2i", 0.3832, 0.7593, 0.2063], ["Mg", "1a", 0, 0, 0], ["H", "2i", 0.118, 0.3119, 0.782], ["H", "2i", 0.1298, 0.1748, 0.6406], ["H", "2i", 0.2552, 0.4499, 0.0288], ["H", "2i", 0.4463, 0.2259, 0.4248], ["P", "2i", 0.1772, 0.2237, 0.2532], ["P", "2i", 0.2514, 0.6845, 0.7413], ["O", "2i", 0.056, 0.2047, 0.7668], ["O", "2i", 0.0642, 0.7269, 0.6483], ["O", "2i", 0.2005, 0.1032, 0.1053], ["O", "2i", 0.2372, 0.8215, 0.8712], ["O", "2i", 0.2477, 0.4852, 0.83], ["O", "2i", 0.2644, 0.1432, 0.4108], ["O", "2i", 0.2707, 0.4125, 0.1609], ["O", "2i", 0.4365, 0.7101, 0.5601]], "relaxed_in": "r²SCAN", "starting_structure": "a measured one from the Crystallography Open Database"}, "ground_state": {"method": "r²SCAN", "program": "dft", "energy_above_hull_meV_per_atom": 0, "magnetic_order": "none"}, "notes_on_the_results": {"notes": ["Of the 3.26 that the ions add to the mean permittivity, 0.53 comes from the vibration at 67 cm⁻¹ (kinetic energy 68% K and 25% O). The polar vibrations' mean frequency, weighted by what each adds and taken over inverse squares, is 118 cm⁻¹.", "The lowest optical vibration's kinetic energy is 66% O and 30% P, and the highest one's 93% H.", "A proton lies in a short hydrogen bond, which harmonic vibrations describe poorly.", "The structure's symmetry forbids piezoelectricity."], "on_the_method": {"known_error": "In our tests against measurements, in r²SCAN, electronic permittivities of main-group and closed-shell compounds were typically 4% too high (65 crystals), and static ones under 20 were 4% off (85, mostly measured at room temperature), but no tested crystal was molecular or hydrogen-bonded."}}, "run_times": {"this_property": ["r²SCAN DFPT Γ-point phonons, permittivity and Born charges with their ground state (31 atoms, 36 k-points, further k-points of its own for the field's response): 91 s on 16 vCPUs (AMD EPYC)."]}}